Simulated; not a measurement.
{"material": "amorphous Ge₃₇In₂₀Se₄₃", "family": "selector and phase-change alloys", "design": {"base": "Se", "second": "In", "second_percent": 20, "third": "Ge", "third_percent": 37, "fourth": null, "fourth_percent": 0}, "nominal_atomic_percent": {"Ge": 37.0, "In": 20.0, "Se": 43.0}, "method": "One cell of this glass, which learned potentials quenched from the melt and DFT then relaxed. One cell's values scatter about the glass's. The melts were cooled under a load, which was chosen to bring six trial glasses near their measured densities. So fast a quench leaves more disorder than a real glass has, and the composition may really crystallise or unmix. VASP then calculated the cells in r²SCAN+rVV10 at one k-point, without spin. A cell counts as relaxed if no force is over 0.15 eV/Å. A learned potential proposes how the ions follow a strain or a field, and directions in which it slides are pinned. That can leave one cell's modulus a fifth too high. The moduli are Voigt's averages, an upper bound. Neighbours are counted within 0.4 Å of the sum of their covalent radii but not across four-membered rings, and their means are over the atoms. The mean bond length averages each kind of bond's median. The formation energy is from the elements' crystals and molecules, whose runs had their own cutoff and k-meshes, with no correction. The electrons' responses are plain r²SCAN's. The spectrum is of independent electrons on a finer mesh, with the empty bands raised by HSE06's shift. Tauc's line is fitted where α is 100,000 to 400,000 per cm. The index is at 1550 nm, from that spectrum alone. The index leaves out the defects' absorption, below the Tauc gap or under 0.25 eV in r²SCAN. A nearly gapless cell's index can be a fifth from the others'.", "check_against_measurements": {"summary": "Against measurements on chalcogenide films and glasses, this method's mean error, and its root-mean-square error in a change, were: density 3% low and 4% (32 cases, and 1 with no value); Young's modulus 14% low and 20% (32 cases); index 7% high and 11% (18 cases); dielectric constant κ 4% high and 24% (8 cases, and 2 with no value); Tauc gap 22% low and 29% (27 cases). Over amorphous materials of all sorts, they were 1% high and 2% for 50 bond lengths, and 1% high and 13% for 53 coordination numbers. Between like materials the Tauc gap did no better than predicting no change. There were too few cases to judge dielectric constant κ. No formation energy or thermal conductivity was compared.", "properties": {"density": {"bar": "met", "least_change_taken_as_resolved": "10%"}, "Young's modulus": {"bar": "missed, with an error in a change of 20%, against a bar of 13% and 44% for predicting no change", "least_change_taken_as_resolved": "22%"}, "refractive index": {"bar": "missed, with an error in a change of 11%, against a bar of 3.5% and 22% for predicting no change", "least_change_taken_as_resolved": "13%"}, "mean bond length": {"bar": "missed, with an error in a change of 2.7% among films, against a bar of 2% and 22% for predicting no change", "least_change_taken_as_resolved": "4%"}, "mean coordination number": {"bar": "missed, with an error in a change of 13% (15% among films), against a bar of 10% and 69% for predicting no change", "least_change_taken_as_resolved": "17%"}}, "failed": {"Tauc gap, between like materials": "an error in a change of 29%, against a bar of 9% and 24% for predicting no change"}}, "atoms_in_the_cell": {"Ge": 37, "In": 20, "Se": 43}, "density_g_per_cm3": 5.304, "youngs_modulus_gpa": 37.543, "mean_coordination": 3.44, "mean_bond_length_angstrom": 2.603, "formation_energy_ev_per_atom": -0.228, "static_dielectric_constant": 23.33, "refractive_index": 4.255, "tauc_gap_ev": 0.435, "bulk_modulus_gpa": 30.879, "shear_modulus_gpa": 14.469, "electronic_dielectric_constant": 13.87, "hse06_gap_between_levels_at_gamma_ev": 0.882, "failures": [], "structure_from_the_learned_potential": {"cubic_cell_side_angstrom": 13.831, "positions_angstrom": {"Ge": [[2.065, 11.118, 3.868], [5.964, 6.433, 3.871], [9.652, 0.787, 2.005], [8.779, 5.03, 13.402], [3.094, 8.799, 9.022], [8.858, 0.554, 13.395], [1.338, 7.144, 3.596], [13.511, 5.43, 2.756], [2.136, 11.161, 6.356], [12.027, 4.783, 4.595], [5.548, 4.481, 12.221], [8.409, 4.594, 6.122], [3.443, 6.933, 0.063], [11.277, 8.803, 9.318], [2.334, 13.365, 2.636], [12.846, 3.047, 6.196], [3.675, 6.506, 2.571], [0.422, 1.15, 2.875], [8.972, 10.045, 3.393], [11.955, 5.755, 0.86], [9.962, 7.21, 1.317], [1.08, 3.465, 2.223], [12.035, 1.173, 9.27], [10.029, 4.731, 9.739], [6.383, 13.672, 13.212], [4.298, 2.663, 7.985], [0.081, 11.436, 10.7], [6.057, 1.413, 6.444], [8.94, 3.188, 8.119], [9.845, 12.155, 2.395], [10.864, 1.945, 7.205], [12.152, 0.43, 1.725], [4.436, 4.219, 9.989], [5.154, 7.82, 10.198], [9.695, 4.347, 3.993], [8.232, 5.986, 2.734], [5.556, 7.007, 12.569]], "In": [[2.235, 0.339, 12.156], [11.704, 4.028, 11.658], [6.397, 2.205, 3.327], [11.861, 11.627, 12.717], [3.671, 10.819, 0.446], [11.738, 6.846, 6.212], [0.497, 4.032, 8.246], [10.575, 12.386, 8.598], [1.626, 5.426, 12.722], [13.642, 10.127, 0.654], [2.105, 13.787, 6.423], [3.522, 6.712, 7.305], [7.085, 8.91, 6.826], [7.242, 8.929, 13.565], [9.033, 7.159, 9.561], [7.705, 1.236, 9.533], [4.349, 12.802, 9.291], [0.412, 9.424, 7.286], [6.091, 12.413, 3.41], [4.163, 3.04, 0.234]], "Se": [[11.579, 9.465, 6.914], [13.601, 2.499, 10.5], [5.084, 8.056, 5.435], [2.226, 5.337, 10.125], [3.43, 4.037, 2.754], [2.545, 11.552, 10.856], [9.356, 11.931, 0.004], [10.9, 3.596, 0.355], [8.233, 10.834, 5.541], [9.309, 1.968, 4.077], [13.665, 9.022, 9.92], [5.516, 0.784, 11.133], [7.14, 4.391, 1.304], [5.834, 5.851, 8.881], [6.112, 4.456, 5.386], [7.157, 9.13, 9.531], [10.116, 0.481, 10.622], [13.275, 12.893, 8.699], [1.36, 2.97, 13.681], [10.772, 8.445, 3.275], [0.366, 9.367, 3.247], [12.947, 6.331, 12.533], [2.62, 1.053, 8.754], [4.634, 0.507, 0.912], [12.177, 5.736, 8.674], [2.213, 8.889, 13.294], [12.597, 0.324, 13.211], [8.919, 6.915, 6.742], [13.724, 0.971, 5.223], [10.075, 13.636, 6.434], [6.592, 13.249, 7.883], [5.807, 11.216, 12.797], [4.107, 10.233, 2.967], [4.259, 0.498, 5.008], [10.233, 10.704, 10.476], [2.831, 4.121, 6.695], [7.721, 3.546, 11.707], [7.033, 9.193, 2.341], [12.212, 12.024, 2.716], [1.551, 12.348, 0.52], [0.875, 7.024, 6.019], [9.803, 8.55, 13.173], [4.196, 10.553, 7.54]]}}, "structure_relaxed_by_dft": {"cubic_cell_side_angstrom": 13.792, "positions_angstrom": {"Ge": [[2.072, 10.966, 3.905], [6.082, 6.38, 3.724], [9.723, 0.746, 2.109], [8.739, 4.997, 13.264], [3.108, 9.109, 9.09], [8.919, 0.379, 13.451], [1.667, 6.947, 3.926], [13.693, 5.476, 2.7], [2.02, 11.055, 6.403], [12.093, 4.795, 4.49], [5.541, 4.427, 12.122], [8.412, 4.656, 6.066], [3.597, 6.767, 0.007], [10.969, 9.112, 9.278], [2.366, 13.175, 2.65], [12.826, 3.132, 6.167], [3.798, 6.325, 2.471], [0.534, 1.065, 2.946], [9.047, 9.935, 3.55], [11.912, 5.773, 0.959], [10.103, 7.572, 1.332], [1.189, 3.373, 2.256], [11.872, 1.192, 9.282], [9.874, 4.837, 9.746], [6.434, 13.517, 13.146], [4.27, 2.61, 7.912], [0.133, 11.577, 10.895], [6.056, 1.406, 6.402], [8.865, 3.265, 8.086], [9.883, 12.062, 2.575], [10.866, 2.063, 7.215], [12.204, 0.444, 1.847], [4.419, 4.192, 9.881], [5.111, 7.816, 10.149], [9.723, 4.415, 3.939], [8.361, 6.036, 2.586], [5.643, 6.959, 12.463]], "In": [[1.213, 0.274, 12.145], [11.57, 4.008, 11.609], [6.282, 2.178, 3.242], [11.51, 11.473, 12.428], [3.616, 10.737, 0.362], [11.604, 6.866, 6.128], [0.457, 4.432, 8.059], [10.917, 12.08, 7.843], [1.612, 5.385, 12.687], [13.361, 9.824, 0.716], [2.107, 13.702, 6.41], [3.457, 6.698, 7.227], [7.025, 8.81, 6.77], [7.353, 8.957, 13.416], [9.011, 7.334, 9.988], [7.769, 1.21, 9.448], [4.413, 12.751, 9.298], [0.569, 9.288, 7.848], [6.237, 12.437, 3.345], [4.209, 2.931, 0.144]], "Se": [[11.746, 9.691, 6.948], [13.458, 2.625, 10.345], [5.126, 7.991, 5.249], [2.211, 5.315, 10.057], [3.591, 3.82, 2.685], [2.795, 11.158, 10.673], [9.254, 11.75, 0.216], [10.813, 3.587, 0.359], [8.147, 10.834, 5.576], [9.084, 2.085, 4.003], [13.245, 9.212, 10.309], [5.592, 0.733, 11.081], [7.158, 4.378, 1.284], [5.796, 5.864, 8.809], [6.139, 4.455, 5.286], [7.04, 9.166, 9.42], [10.058, 0.796, 10.807], [13.265, 13.01, 8.781], [1.436, 2.854, 13.648], [10.809, 8.302, 3.697], [0.573, 9.117, 3.317], [12.889, 6.26, 12.541], [2.656, 0.978, 8.76], [4.675, 0.418, 0.875], [11.886, 5.817, 8.691], [2.256, 8.686, 13.292], [12.307, 0.359, 13.278], [8.885, 6.915, 6.798], [13.677, 0.986, 5.282], [10.041, 0.031, 6.223], [6.626, 13.216, 7.816], [5.796, 11.081, 12.665], [4.213, 10.352, 2.926], [4.254, 0.453, 4.954], [9.806, 11.14, 9.97], [2.804, 3.959, 6.566], [7.641, 3.317, 11.775], [7.161, 9.214, 2.258], [12.267, 11.941, 2.766], [1.433, 12.172, 0.567], [0.553, 6.965, 6.613], [9.668, 8.472, 12.352], [4.215, 10.579, 7.382]]}}, "run_times": ["melt and quench on a learned NEP in LAMMPS, and an anneal on PET-MAD-S 1.6, 6 runs (100 atoms): 1,132 to 1,195 s each on 4 vCPUs (AMD EPYC).", "r²SCAN+rVV10 relaxation in VASP, 6 runs (100 atoms): 742 to 1,382 s each on 16 vCPUs (AMD EPYC, Intel Xeon).", "r²SCAN response to a field in VASP, 4 runs (100 atoms): 1,537 to 3,873 s each on 16 vCPUs (AMD EPYC, Intel Xeon).", "r²SCAN+rVV10 force constants in VASP, 4 runs (100 atoms): 427 to 653 s each on 16 vCPUs (AMD EPYC, Intel Xeon).", "r²SCAN+rVV10 elastic constants in VASP, 6 runs (100 atoms): 656 to 1,191 s each on 16 vCPUs (AMD EPYC, Intel Xeon).", "HSE06 levels in VASP, 4 runs (100 atoms): 141 to 218 s each on 16 vCPUs (AMD EPYC).", "r²SCAN optical spectrum in VASP, 4 runs (100 atoms): 315 to 646 s each on 16 vCPUs (AMD EPYC, Intel Xeon)."]}